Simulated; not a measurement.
{"formula": "TiMoAl6", "space_group": "P4/mmm", "property": "barrier to an atom's migration", "of": {"atom": "Al", "mechanism": "vacancy", "path": "the easiest that leads in all three directions"}, "method": {"name": "r²SCAN in a supercell, on paths from nudged elastic bands in the learned potential PET-MAD", "program": "The DFT code, with UPET 0.3.1 and ASE 3.30 for the paths", "known_error": ""}, "notes": ["The barrier is the least energy, above the lowest form of one isolated vacancy, at which the hops that were found join into one network in three directions. The energy to make the vacancy, its binding to other defects, and zero-point motion are left out.", "The supercell has 64 atoms and repeats every 10.7 Å, with the crystal's lattice held. The vacancy is neutral, since the crystal is a metal.", "The potential's own figures and the size corrections come from structures that the learned potential PET-MAD relaxed and DFT didn't. The potential was trained on r²SCAN.", "Each energy has its own size correction, for the strain between the defect and its periodic copies, which the potential finds in a cell of 320 atoms.", "An element's sites are numbered in the order in which the structure lists them.", "The search follows a limited number of forms and hops, and can miss a lower path.", "Fixed settings of the search for hops, unless a run says otherwise: BFGS relaxes the defect's forms to 0.015 eV/Å or for 150 steps, whichever comes first. Each hop is first relaxed halfway along, in up to 5 of the roomiest ways past the atoms in between. Only hops that may bear on a barrier, and a few more, get a band, by one of those ways. Another way gets one only if its middle lies below that band's top, so a lower way can be missed. A band starts with 5 to 9 images between its ends, and has springs of 1 eV/Å² and the improved tangent. FIRE moves it to 0.3 eV/Å or for 25 steps, and then, with its top image climbing and looser limits for the others, to 0.04 eV/Å or for 80 steps. A band that passes a resting place is split there. A top image that hasn't settled is then moved on its own, by BFGS. A hop is given up if its ends relax to other places, if over 0.12 eV/Å is left on its top image, or if an atom jumps over 2.2 Å between images. In a larger cell BFGS relaxes each form and saddle to 0.01 eV/Å or for 110 steps, with a saddle kept from moving along its unstable mode, or along its band if none is found. It counts as lost there if its fastest atom's distance to one of its 4 nearest neighbours changes by over 0.3 Å. Any band still running 120 minutes into the search is stopped, and so is any relaxation at 180 minutes.", "Fixed settings of the denser bands in PET-MAD: up to 12 hops that still have no saddle, and may decide the easiest path or the barrier that was asked for, get such bands from two starts, and keep the lower. Those have 7 to 35 images between their ends, whatever number the run has set, and springs of 5 eV/Å². FIRE moves them whole for up to 250 steps, and only then do their top images climb, by BFGS. They are given up 220 minutes into the search, and in this potential the search's other two limits on time are 180 minutes longer than usual.", "Fixed settings of DFT's correction of a hop: it takes up to 10 quasi-Newton steps, which start from the potential's force constants and move no atom over 0.2 Å. They end once the next is predicted to change the energy by under 0.02 eV, or 0.06 after the last that is allowed, and that change is added. A saddle whose first forces reach 0.15 eV/Å (rms) is also tested by a step off it, if any step is left."], "caution": "Some of these results are doubtful; see the notes after them.", "structure": {"cell": {"a": 3.795, "c": 8.414}, "sites": [["Ti", "1a", 0, 0, 0], ["Mo", "1d", 0.5, 0.5, 0.5], ["Al", "1b", 0, 0, 0.5], ["Al", "1c", 0.5, 0.5, 0], ["Al", "4i", 0, 0.5, 0.2482]], "relaxed_in": "r²SCAN", "starting_structure": "a calculated one from the Materials Project"}, "values": {"barrier_in_all_three_directions_eV": 2.21, "hops_calculated_in_DFT": [{"between": "Al3 and Al2", "length_Å": 2.82, "direction": "along ⟨201⟩", "saddle_above_the_lowest_form_eV": 2.21}], "neighbours_of_the_moving_atom": {"at_the_limiting_saddle": "3 Al at 2.45 to 2.78 Å and 2 Ti at 2.60 Å", "nearest_other_atom_there": "Mo at 3.12 Å", "nearest_Al_there_had_they_not_moved": "2.25 to 2.84 Å", "nearest_Al_when_it_is_on_its_lattice_site": "8 at 2.82 Å"}, "size_correction_in_the_barrier_eV": 0.07, "by_the_learned_potential_alone": {"barrier_in_all_three_directions_eV": 2.01, "energies_along_the_limiting_hop_without_size_correction_eV": [0.83, 1.14, 1.68, 1.94, 1.7, 1.19, 0.93], "limiting_hop_bows_by_Å": 0.2}}, "ground_state": {"method": "r²SCAN", "program": "dft", "energy_above_hull_meV_per_atom": 0, "magnetic_order": "none"}, "notes_on_the_results": {"notes": ["As the potential relaxes it, without DFT, the vacancy is lowest at Al1. It is 0.83 eV higher at Al3 and 0.94 eV higher at Al2.", "The path also needs 1 other kind of hop, with a lower saddle, which this calculation left to the potential. Only hops between Al's own sites were tried, though in an alloy a path through another element's may be lower.", "On the potential's vacancy and saddle, r²SCAN found forces of 0.12 eV/Å (rms). Relaxing them in r²SCAN moved atoms by up to 0.06 Å. That took 1 step for the vacancy and 2 steps for the saddle.", "Of 7 candidate hops, the potential has a finished band for 3. The search dropped 1 of the 7 beforehand, for lying over about 5 eV halfway or for sliding to another resting place. With no correction for the cell's size, it has the limiting hop's top at 1.94 eV. The lowest hops that this calculation left to the potential are one from Al1 to Al3, of 2.84 Å along ⟨201⟩, with its top at 1.18 eV; one from Al3 to Al3, of 2.68 Å along ⟨110⟩, at 1.50 eV. Those with no finished band include one from Al1 to Al1, of 3.79 Å along a, whose roughly relaxed middle lies at 3.57 eV.", "The easiest path, which crosses the crystal in the ab plane, takes 1.56 eV, by a calculation that rests partly on structures which only the potential relaxed.", "In the supercell the potential has 1.18 eV for the saddle that limits its own easiest path, and on the same structures, with no atom moved, a second potential, PET-OMat, has 1.20 eV."]}, "run_times": {"this_property": ["The learned potential PET-MAD, relaxations and nudged elastic bands for a vacancy's hops, then single points of the smaller cell in PET-OMat (63 atoms, at least 3 paths, minima and saddles relaxed again with 319 atoms): 5.8 min on 16 vCPUs (AMD EPYC).", "The learned potential PET-MAD, finite-difference Hessian to precondition DFT's steps, 2 runs (63 atoms): 42 to 57 s each on 4 vCPUs (AMD EPYC).", "r²SCAN single point, 5 runs (63 atoms, 75 k-points): 20 to 92 s each on 16 vCPUs (Intel Xeon), summing to 4.9 min.", "Together these used 3.0 vCPU-hours."]}}